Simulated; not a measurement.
{"formula": "CaMgIr2Ga2", "space_group": "P-3m1", "property": "Bader charges", "method": {"name": "r²SCAN, with Bader's analysis of the density", "program": "our DFT code", "known_error": "In our tests on over 100 crystals, our DFT code's and VASP's mean charges of an element differed by 0.01 e in the median, and by about 0.3 e at most, in perchlorates, where our DFT code's match a calculation with all the electrons."}, "notes": ["A Bader charge is not an oxidation state: in a salt it's usually smaller, and in an alloy it also counts how the atoms share the space.", "Our own script averages the atoms' charges, and gives any maximum of the density on a bond between two like atoms of a non-metal or metalloid to those atoms.", "Electrons between the atoms, as in an electride, count as an atom's unless the density has a maximum there.", "The values leave out spin–orbit coupling."], "values": {"mean_charges_e": {"Ca": 1.44, "Mg": 1.61, "Ir": -1.69, "Ga": 0.17}, "mean_basin_volumes_Å3": {"Ca": 14.1, "Mg": 5.2, "Ir": 28.1, "Ga": 17.1}}, "structure": {"cell": {"a": 4.285, "c": 6.89}, "sites": [["Ca", "1a", 0, 0, 0], ["Mg", "1b", 0, 0, 0.5], ["Ir", "2d", "1/3", "2/3", 0.3385], ["Ga", "2d", "1/3", "2/3", 0.7164]], "relaxed_in": "r²SCAN", "starting_structure": "a calculated one from the Alexandria database"}, "ground_state": {"method": "r²SCAN", "program": "our DFT code", "energy_above_hull_meV_per_atom": 28, "magnetic_order": "none"}, "run_times": {"this_property": ["Our DFT code, r²SCAN single point with Bader charges (6 atoms, 972 k-points): 20 s on 4 vCPUs (AMD EPYC)."]}}